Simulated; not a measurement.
{"formula": "Ti2Ta3Rh", "space_group": "C2/m", "property": "orbital make-up of the electronic states", "method": {"name": "r²SCAN, with Löwdin's projections of the states", "program": "our DFT code", "known_error": "In our tests on 61 crystals, our DFT code and VASP agreed within 0.05 eV on a centre and 1 point on a share nine times in ten, but another choice of orbitals often changes a share by 10 to 60% of itself, and typically moves a centre by 0.1 eV, or by 0.3 for an early metal's d and 0.7 for a metal's p."}, "notes": ["Our DFT code projects the states on free atoms' orbitals, made orthogonal by Löwdin's method, and our own script averages over energy, so counts and shares are approximate.", "A shell's centre is the mean energy of the middle 80% of its filled states, over all its element's atoms, and its marks are the means around their 10% and 90% points. Its count includes its share of the bonds, so a formally empty shell has one too.", "Energies are from the Fermi level, and states are counted down to −12 eV, or −17 for Ti 3d and Ta 5d. A shell may have gaps between its marks, so its centre is a mean and needn't be a level. Weight in a distant band can pull a mark far out, and the centre too.", "Densities of states are of both spins, and are converged to about 5%, except beside narrow peaks and in dips. Those at the Fermi level are averaged over about 0.1 eV, so beside a steep edge they take in its tail.", "The rest of the states lies in shells that aren't named, such as most elements' outer s, or in no orbital, as between the atoms. Most metals' empty p shells aren't projected on, so their neighbours' counts and shares take in part of that weight.", "These states are calculated without spin–orbit coupling, which would split Ta 5d."], "values": {"filled_shells": {"Ti 3d": {"electrons_per_atom": 2.8, "centre_eV": -1.52, "lower_mark_eV": -3.8, "upper_mark_eV": -0.2}, "Ta 5d": {"electrons_per_atom": 4.1, "centre_eV": -1.9, "lower_mark_eV": -4.1, "upper_mark_eV": -0.4}, "Rh 4d": {"electrons_per_atom": 8.2, "centre_eV": -3.36, "lower_mark_eV": -4.5, "upper_mark_eV": -1.6}}, "states_at_the_fermi_level_per_eV_per_atom": 0.94, "mean_states_per_eV_per_atom_in_ranges_from_the_fermi_level": {"−1.5 to 0 eV": 1.18, "−0.3 to 0 eV": 1.09, "0 to 0.3 eV": 0.82, "0 to 1.5 eV": 0.91}, "shares_at_the_fermi_level_percent": {"Ta 5d": 43, "Ti 3d": 36, "Rh 4d": 6, "the rest": 16}, "states_at_the_fermi_level_per_eV_per_atom_of_its_element": {"Ti 3d": 1.0, "Ta 5d": 0.82, "Rh 4d": 0.32}}, "structure": {"cell": {"a": 10.257, "b": 3.217, "c": 12.96, "beta": 110.31}, "sites": [["Ti", "4i", 0.0049, 0, 0.1313], ["Ti", "4i", 0.3292, 0, 0.4526], ["Ta", "4i", 0.0057, 0, 0.3754], ["Ta", "4i", 0.3303, 0, 0.2118], ["Ta", "4i", 0.3329, 0, 0.9594], ["Rh", "4i", 0.3334, 0, 0.7053]], "relaxed_in": "r²SCAN", "starting_structure": "a calculated one from the Alexandria database"}, "ground_state": {"method": "r²SCAN", "program": "our DFT code", "energy_above_hull_meV_per_atom": 91, "magnetic_order": "none"}, "notes_on_the_results": {"notes": ["Within 1.5 eV of the Fermi level the density of states, per eV and atom and averaged over about 0.1 eV, is highest (1.36) at −0.55 eV. Within 1.5 eV of the Fermi level it is lowest (0.69) at +0.60 eV."]}, "run_times": {"this_property": ["Our DFT code, r²SCAN single point with density of states (12 atoms, 12×12×12 k-mesh, 22×22×22 k-mesh for the density of states): 8.9 min on 16 vCPUs (Intel Xeon)."]}}